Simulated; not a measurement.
{"reaction": "WMe6 → WMe5 + Me", "what": "Loss of Me from hexamethyltungsten as a radical, in the gas", "ligands": {"Me": "methyl"}, "about": "Each species is calculated as one uncharged molecule in vacuum, in its lowest form found, whatever its form in a real solid, liquid or vapour. Molecules are chosen to fill series, and some have never been made.", "series": ["Loss of X from WX6 as a radical, in the gas", "Loss of Me from WMeZ5 as a radical, in the gas"], "method": {"program": "The DFT code, in Gaussian basis sets, with all electrons and scalar relativity (X2C).", "structures": "Shapes, conformers and spins were searched with the learned potential OrbMol-v2. The lowest few of each spin were then relaxed in PBE0-D3(BJ), which also gave the harmonic vibrations. That used x2c-TZVPPall on C and H, and the energies' basis on other atoms.", "energies": "Single points on those structures, each with a search for lower electronic states, in x2c-TZVPPall (quadruple zeta from K on) with added diffuse functions, and with no counterpoise correction. Open shells are unrestricted, and so is a singlet where that lowers it. Each species has the spin that is lowest in ωB97M-V, which is the main method. ωB97M(2) is a double hybrid. Its second-order term can fail badly for a partly filled d shell, above all in the first row.", "CCSD(T)": "On restricted Hartree–Fock orbitals, in x2c-TZVPPall, plus MP2's change on going to x2c-QZVPPall with added diffuse functions. Hf to Hg instead have cc-pwCVTZ-PP and cc-pwCVQZ-PP, with core potentials. The valence is correlated, with any shells just under it, and the rest is frozen. It isn't extrapolated to a complete basis.", "thermal_terms": "An ideal gas at 1 bar, of rigid rotors with PBE0-D3(BJ)'s unscaled harmonic vibrations. The entropy of modes under about 100 cm⁻¹ is damped by Grimme's formula. Only one conformer counts, so entropies and free energies of floppy molecules are rough. All the methods share these terms, and the spin–orbit shift.", "charges_and_bond_orders": "Intrinsic charges and spin populations come from the DFT code's own form of intrinsic atomic orbitals, and bond orders are Wiberg–Mayer indices in similar orbitals.", "spin_orbit_coupling": "Its shift is that of self-consistent two-component PBE0, in a triple-zeta basis with spin–orbit core potentials on heavy atoms. A light degenerate radical has its first-order lowering instead, and a free F, Cl or Br atom has its hydride's shift plus that lowering (an atom's from the DFT code's built-in PBE atom)."}, "check_against_measurements": "On 30 measured transition metals' bond enthalpies (nearly all to F, Cl or methyl, and none of them to Zr or Hf), ωB97M-V is off by a mean of 18 kJ/mol (4.8%), and passes the marks that were set beforehand. Its changes between like molecules are 23% off, and 47 of the 49 clear ones have the right sign. The other methods' mean errors are PBE0-D3(BJ) 3.7%, r²SCAN-D4 6.2%, ωB97M(2) 5.3%, CCSD(T) 3.8% on 25. CCSD(T)'s leaves out 1 case with a free Cu atom or opposed spins, withheld by a rule made after this check showed that such values can be far off.", "check_of_the_search": "Of 139 random reactions that were searched again, with 2.5 times the effort and other random starts, 0 of 263 species and 2 of 32 saddles came out over 4 kJ/mol lower. The largest fall in a barrier was 41 kJ/mol (13%). The reaction enthalpies moved by a mean of 0.1 kJ/mol (0.04%). That leaves out 1 whose repeat hadn't ended.", "products_less_reactants": {"enthalpy_at_298_K_kJ_per_mol": {"ωB97M-V": 152.8, "PBE0-D3(BJ)": 146.8, "r²SCAN-D4": 140.3, "ωB97M(2)": 165.0, "CCSD(T)": 157.1}, "agreement": "The 5 values agree on its sign. They span 25 kJ/mol, or 16% of ωB97M-V's.", "its_parts_kJ_per_mol": {"ωB97M-V electronic energy": 170.9, "spin–orbit shift": 0.7, "PBE0-D3(BJ) zero-point energy": -27.8, "heating to 298 K": 9.1}, "PBE0-D3(BJ)_entropy_at_298_K_J_per_mol_K": 193, "ωB97M-V_Gibbs_energy_at_1_bar_kJ_per_mol": {"298 K": 95, "500 K": 58, "700 K": 21}, "D3(BJ)_dispersion's_part_of_PBE0's_value_kJ_per_mol": 14.6}, "the_broken_bond_in_PBE0-D3(BJ)": {"ligand": "Me", "distances_Å": {"W–C": 2.168}, "bond_order": 0.85, "relaxed_force_constant_N_per_m": 188, "ligand's_intrinsic_charge_e": -0.24, "ligand's_Bader_charge_e": -0.34, "electronic_energy_to_part_the_unrelaxed_fragments_kJ_per_mol": 262, "their_relaxation_afterwards_kJ_per_mol": {"the rest": -62, "the ligand": -35}}, "ceilings_on_the_rate": {"method": "A rough ceiling, as no path was searched: the equilibrium constant, times the rate at which the two products would rejoin if every collision of hard spheres 5 Å across did so, and at most kT/h. A barrier to rejoining, a change of spin or the need to line up makes the real rate lower, perhaps by powers of ten. It's the forward rate alone, in the high-pressure limit, so a small molecule at a reactor's pressure can be far slower, and a surface far faster. The rates aren't checked against measurements, and an error of 10 kJ/mol changes one 8-fold at 300 °C. The methods share their entropies, whose error can be tenfold too, and isn't in the spread.", "200 °C": {"log10_of_the_rate_per_s": {"ωB97M-V": 3.1, "PBE0-D3(BJ)": 3.7, "r²SCAN-D4": 4.5, "ωB97M(2)": 1.7, "CCSD(T)": 2.6}, "spread_across_methods_in_powers_of_ten": 2.7, "in_ωB97M-V": {"set_by": "the products' parting", "ΔH_kJ_per_mol": 154, "log10_of_the_prefactor_of_exp(−ΔH/RT)_per_s": 20.0}}, "300 °C": {"log10_of_the_rate_per_s": {"ωB97M-V": 5.9, "PBE0-D3(BJ)": 6.5, "r²SCAN-D4": 7.1, "ωB97M(2)": 4.8, "CCSD(T)": 5.5}, "spread_across_methods_in_powers_of_ten": 2.2, "in_ωB97M-V": {"set_by": "the products' parting", "ΔH_kJ_per_mol": 154, "log10_of_the_prefactor_of_exp(−ΔH/RT)_per_s": 19.9}}, "400 °C": {"log10_of_the_rate_per_s": {"ωB97M-V": 7.9, "PBE0-D3(BJ)": 8.4, "r²SCAN-D4": 8.9, "ωB97M(2)": 7.0, "CCSD(T)": 7.6}, "spread_across_methods_in_powers_of_ten": 1.9, "in_ωB97M-V": {"set_by": "the products' parting", "ΔH_kJ_per_mol": 153, "log10_of_the_prefactor_of_exp(−ΔH/RT)_per_s": 19.8}}}, "species": [{"species": "WMe6", "name": "hexamethyltungsten", "formula": "C6H18W", "spin": "singlet", "starts_relaxed": {"by the learned potential": 16, "by DFT, until clearly higher": 1}, "in_PBE0-D3(BJ)": {"bonds_to_the_centre": [{"ligand": "Me", "count": 3, "distances_Å": {"W–C": 2.118}, "bond_order": 0.88, "relaxed_force_constant_N_per_m": 205, "ligand's_intrinsic_charge_e": -0.27}, {"ligand": "Me", "count": 3, "distances_Å": {"W–C": 2.168}, "bond_order": 0.85, "relaxed_force_constant_N_per_m": 188, "ligand's_intrinsic_charge_e": -0.24}], "angles_degrees": {"C–W–C": [76, 77, 94, 129, 130, 135]}, "centre's_charge_e": {"intrinsic": 1.52, "Bader": 2.17}, "dipole_moment_D": 1.41, "highest_filled_level_eV": -6.98, "orbital_gap_eV": 4.88, "zero_point_energy_kJ_per_mol": 569.4, "entropy_at_298_K_J_per_mol_K": 455, "strongest_harmonic_infrared_bands_[cm⁻¹,km/mol]": [[511, 126], [3013, 52], [3102, 78], [3148, 25], [3165, 87]], "atoms_Å": "W 0.000 0.000 0.000; C 1.618 1.046 0.880; H 2.551 0.495 0.732; H 1.689 1.983 0.312; H 1.523 1.289 1.938; C -1.226 1.718 -0.178; H -2.159 1.590 -0.727; H -0.606 2.453 -0.709; H -1.457 2.128 0.809; C 0.765 0.141 -1.971; H -0.039 0.029 -2.703; H 1.149 1.167 -2.051; H 1.567 -0.550 -2.229; C -1.939 -0.691 0.680; H -2.354 0.015 1.404; H -2.578 -0.663 -0.211; H -1.981 -1.693 1.100; C 0.471 -1.182 1.754; H -0.053 -2.129 1.861; H 0.206 -0.541 2.604; H 1.548 -1.365 1.802; C -0.092 -2.041 -0.726; H -0.556 -2.063 -1.716; H 0.955 -2.347 -0.844; H -0.591 -2.763 -0.085"}}, {"species": "WMe5", "name": "pentamethyltungsten", "formula": "C5H15W", "spin": "doublet", "⟨S²⟩_in_ωB97M-V": 0.756, "starts_relaxed": {"by the learned potential": 16, "by DFT, until clearly higher": 1}, "in_PBE0-D3(BJ)": {"bonds_to_the_centre": [{"ligand": "Me", "count": 1, "distances_Å": {"W–C": 2.078}, "bond_order": 0.95, "relaxed_force_constant_N_per_m": 253, "ligand's_intrinsic_charge_e": -0.29}, {"ligand": "Me", "count": 4, "distances_Å": {"W–C": 2.12}, "bond_order": 0.91, "relaxed_force_constant_N_per_m": 213, "ligand's_intrinsic_charge_e": -0.27}], "angles_degrees": {"C–W–C": [80, 81, 82, 113, 114, 133]}, "centre's_charge_e": {"intrinsic": 1.35, "Bader": 1.95}, "centre's_intrinsic_spin_population": 1.07, "dipole_moment_D": 1.57, "highest_filled_level_eV": -5.06, "orbital_gap_eV": 3.84, "zero_point_energy_kJ_per_mol": 463.4, "entropy_at_298_K_J_per_mol_K": 453, "strongest_harmonic_infrared_bands_[cm⁻¹,km/mol]": [[528, 49], [551, 30], [712, 31], [3082, 73], [3114, 34]], "atoms_Å": "W 0.000 0.000 0.000; C -1.611 1.313 0.008; H -1.251 2.346 0.073; H -2.260 1.116 0.868; H -2.205 1.211 -0.907; C -0.456 -1.907 -0.805; H 0.425 -2.444 -1.169; H -1.008 -2.566 -0.131; H -1.076 -1.696 -1.689; C 1.175 0.126 -1.760; H 1.280 1.198 -1.980; H 0.719 -0.371 -2.621; H 2.188 -0.266 -1.636; C 1.767 0.823 0.845; H 1.512 1.282 1.807; H 2.220 1.577 0.193; H 2.523 0.059 1.050; C 0.152 -1.179 1.761; H 0.540 -0.634 2.625; H 0.759 -2.078 1.621; H -0.868 -1.522 1.978"}}, {"species": "Me", "name": "methyl radical", "formula": "CH3", "smiles": "[CH3]", "spin": "doublet", "⟨S²⟩_in_ωB97M-V": 0.753}], "run_times": ["search over shapes, conformers and spins, with the learned potential OrbMol-v2, 3 runs (4 to 25 atoms): 14 to 171 s each on 4 vCPUs (AMD EPYC).", "PBE0-D3(BJ) relaxations and vibrations, in the DFT code, 2 runs (21 to 25 atoms): 346 to 557 s each on 8 vCPUs (AMD EPYC).", "single points in four functionals, with PBE0's charges and bond orders, in the DFT code, 2 runs (21 to 25 atoms): 272 to 365 s each on 8 vCPUs (AMD EPYC).", "PBE0-D3(BJ) relaxations and vibrations, in the DFT code (4 atoms): 14 s on 4 vCPUs (Intel Xeon).", "single points in four functionals, with PBE0's charges and bond orders, in the DFT code (4 atoms): 15 s on 4 vCPUs (AMD EPYC).", "PBE0 single points without and with spin–orbit coupling, in the DFT code, 2 runs (21 to 25 atoms): 24 to 110 s each on 8 vCPUs (AMD EPYC, Intel Xeon).", "CCSD(T) in a triple-zeta basis, and MP2 in a quadruple-zeta one, in the DFT code, 2 runs (21 to 25 atoms): 707 to 2,021 s each on 32 vCPUs (AMD EPYC).", "PBE0 single points without and with spin–orbit coupling, in the DFT code (4 atoms): 3 s on 4 vCPUs (AMD EPYC).", "CCSD(T) in a triple-zeta basis, and MP2 in a quadruple-zeta one, in the DFT code (4 atoms): 4 s on 4 vCPUs (AMD EPYC).", "PBE0-D3(BJ) single points of the two unrelaxed fragments, in the DFT code (21 atoms): 20 s on 8 vCPUs (AMD EPYC)."]}